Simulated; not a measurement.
{"formula": "Ca2CrN3", "space_group": "P-1", "property": "pair of antisites", "of": {"defect": "Ca and Cr on each other's sites", "charge": 0}, "method": {"name": "r²SCAN supercell, relaxed in a fixed cell", "program": "dft", "known_error": "It wasn't checked against measurement; in our tests larger cells changed it by up to 0.52 eV, and may change it by more where the two atoms aren't neighbours or leave their sites."}, "notes": ["Two nearby atoms of unlike elements, from among Ca and Cr, were exchanged in a supercell of 84 atoms that repeats every 10.2 Å, and all atoms were relaxed in the fixed cell.", "Only the neutral defect was calculated, though in a crystal with a gap a charged one may cost less.", "An element's sites are numbered in the order in which the structure lists them."], "structure": {"cell": {"a": 5.528, "b": 5.698, "c": 6.299, "alpha": 72.66, "beta": 67.87, "gamma": 63.8}, "sites": [["Ca", "2i", 0.0882, 0.186, 0.1749], ["Ca", "2i", 0.3435, 0.5523, 0.3011], ["Cr", "2i", 0.3546, 0.0592, 0.6885], ["N", "2i", 0.1083, 0.3659, 0.7455], ["N", "2i", 0.3094, 0.9001, 0.4921], ["N", "2i", 0.406, 0.8289, 0.9248]], "relaxed_in": "r²SCAN", "starting_structure": "a measured one from the Crystallography Open Database"}, "values": {"energy_to_exchange_two_nearby_atoms_eV": 6.31}, "ground_state": {"method": "r²SCAN", "program": "dft", "energy_above_hull_meV_per_atom": 0, "magnetic_order": "none"}, "notes_on_the_results": {"notes": ["The cheapest pair is Ca2–Cr (3.12 Å), whose exchange takes 6.31 eV.", "The mean distance to the atoms that were nearest to each site goes from 2.48 to 2.35 Å with Cr on Ca2's site (4 N, which end at 1.95 to 3.47 Å) and from 1.78 to 2.32 Å with Ca on Cr's site (4 N, which end at 2.17 to 2.52 Å). Those atoms are each site's nearest before the swap, and needn't be so afterwards. The distances that shorten by 0.4 Å or more, to under 3.6 Å, are 1 Cr–N from 2.71 to 1.67 Å, 3 Cr–N from 2.46 to 1.97 Å, 1 Ca–N from 3.66 to 2.62 Å, 4 Ca–N from 3.11 to 2.64 Å, 1 Ca–N from 3.16 to 2.73 Å, 1 Ca–N from 3.85 to 2.74 Å and 13 more, which may include new bonds. In all, 1 Cr and 3 N move by 0.6 to 1.7 Å.", "The exchanged atoms' moments: Cr +1.4 μB, against +0.0 on its own site. Each is counted in a sphere whose size follows the atom's shortest bond, so part of a change can come from that. It has a moment of 2.00 μB. The crystal's gap in r²SCAN is 1.02 eV, and the swap leaves no level deep in it, and no free electrons or holes. Its empty levels lie down to about 0.2 eV under the conduction band, and its filled levels lie up to about 0.1 eV above the valence band.", "A learned potential (PET-OMat) gave DFT its first guesses, and found no other low minimum by pushing the atoms around this pair, leaving aside any in which it goes back. Also relaxed: Ca1–Cr (3.11 Å), 0.03 eV higher; Ca2–Cr (3.49 Å), 0.42 eV higher; Ca1–Cr (3.01 Å), 0.45 eV higher. Further pairs were relaxed only with that potential, which puts Ca1–Cr (3.07 Å) higher, though it can misrank them, but can't rule out Ca2–Cr (3.33 Å).", "The remaining notes are on the crystal's structure and ground state.", "At its size, the gap in r²SCAN is typically 20 to 40% too narrow, by our tests, and can be under half the real one."]}, "run_times": {"this_property": ["The learned potential PET-OMat, relaxations of a supercell with an antisite pair (84 atoms, 6 defect positions): 2.9 min on 16 vCPUs (AMD EPYC).", "r²SCAN relaxation in a fixed cell, 8 runs (84 atoms, 8 k-points): from 47 s (7 steps) to 2.1 min (spin-polarised, 10 steps) on 16 vCPUs (AMD EPYC), summing to 11 min.", "r²SCAN single point, 6 runs (84 atoms): from 55 s (18 k-points) to 2.3 min (18 k-points, spin-polarised) on 16 vCPUs (AMD EPYC), summing to 7.4 min.", "r²SCAN single point, 2 runs (12 atoms): 13 s (56 k-points) and 20 s (126 k-points) on 4 vCPUs (AMD EPYC).", "Together these used 5.7 vCPU-hours.", "Its runs, timed or not, include those on the perfect crystal."]}}